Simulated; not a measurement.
{"formula": "CsVCl14", "space_group": "C2", "property": "effective masses", "method": {"name": "r²SCAN+rVV10 without spin–orbit coupling or phonons, as the bare bands' conductivity masses, averaged over each edge's carriers at 300 K", "program": "The DFT code and BoltzTraP2 26.3.1"}, "notes": ["A carrier's mass is the harmonic mean over directions.", "The distance to the next band is the least at one k-point, among the states within 0.1 eV of the edge.", "The moments are held in their order, which a real crystal may have lost at 300 K. Another order, even of nearly the same energy, can halve or double a heavy mass.", "Values are capped at 50 mₑ. A heavier mass is only rough, and the interpolation's noise can make it far too light.", "The remaining notes are on the crystal's structure and ground state.", "DFT overbinds the Cl₃⁻ ion. In our test of the free ion, Cl⁻ and Cl₂ bind by 1.07 eV in CCSD(T), but by 1.50 in r²SCAN and 1.29 in HSE06. So a crystal that holds it can seem more stable than it is, by about that difference for each ion. In our tests on three salts of Br₃⁻ and I₃⁻, which are measured from the solid halogens, r²SCAN and HSE06 differed by under 0.1 eV, against 0.6 to 0.7 for those of F₃⁻.", "Without a U, the gap in r²SCAN+rVV10 of a compound with moments on an open d shell can be several times too narrow.", "r²SCAN+rVV10 can choose the wrong magnetic order, or give one to a crystal that really has none."], "caution": "Some of these results are doubtful; see the notes after them.", "values": {"electron_mass_mₑ": "over 50", "electron_masses_by_direction_mₑ": {"at 3° from a": "over 50", "at 3° from the normal to the ab plane": "over 50", "along b": "over 50"}, "electron_mass_within_layers_mₑ": "over 50", "electron_density_of_states_mass_mₑ": 16, "effective_density_of_conduction_states_at_300_K_per_cm3": 1.7e+21, "distance_to_the_next_conduction_band_of_its_spin_eV": 0.22, "hole_mass_mₑ": 29, "hole_masses_by_direction_mₑ": {"at 22° from [101]": 11, "at 6° from [10−1]": "over 50", "along b": "over 50"}, "hole_mass_within_layers_mₑ": 20, "hole_density_of_states_mass_mₑ": 11, "effective_density_of_valence_states_at_300_K_per_cm3": 9.4e+20, "distance_to_the_next_valence_band_of_its_spin_eV": 0.06}, "structure": {"cell": {"a": 10.169, "b": 16.674, "c": 6.531, "beta": 119.9}, "sites": [["Cs", "2a", 0, 0, 0], ["V", "2a", 0, 0.4777, 0], ["Cl", "2b", 0, 0.6034, 0.5], ["Cl", "2b", 0, 0.9559, 0.5], ["Cl", "4c", 0.085, 0.1724, 0.6675], ["Cl", "4c", 0.0716, 0.7792, 0.2612], ["Cl", "4c", 0.1101, 0.3939, 0.8778], ["Cl", "4c", 0.1248, 0.5954, 0.9015], ["Cl", "4c", 0.1953, 0.5015, 0.3463], ["Cl", "4c", 0.2528, 0.2863, 0.4105]], "relaxed_in": "r²SCAN+rVV10", "starting_structure": "a calculated one from the Alexandria database"}, "ground_state": {"method": "r²SCAN+rVV10", "program": "dft", "energy_above_hull_meV_per_atom": 115, "magnetic_order": "antiferromagnetic", "kind_of_order_is_decided_in_this_method": false}, "notes_on_the_results": {"notes": ["Electrons: 160 mₑ at 3° from a, 970 at 3° from the normal to the ab plane and 4000 along b, with a harmonic mean of 400. Within the layers the mass runs from 160 mₑ at 3° from a to 970 at 3° from the normal to the ab plane, with a harmonic mean of 270. Their density-of-states mass, with all bands and valleys, is 16.3 mₑ. At the edge's own wavevector, the next band of its spin lies 0.23 eV higher. Among the states within 0.1 eV of the edge, that vertical distance falls to about 0.22 eV.", "Holes: 10.8 mₑ at 22° from [101], 110 at 6° from [10−1] and 2400 along b, with a harmonic mean of 29.3. Within the layers the mass runs from 10.8 mₑ at 22° from [101] to 110 at 6° from [10−1], with a harmonic mean of 19.6, or 17.8 with the heavier counted as 50. Their density-of-states mass, with all bands and valleys, is 11.2 mₑ. At the edge's own wavevector, the next band of its spin lies 0.14 eV lower. Among the states within 0.1 eV of the edge, that vertical distance falls to about 0.06 eV.", "The magnetic cell is twice as large as the crystal's primitive cell. That folds the bands, so the next band can be the same one, brought from another wavevector.", "The remaining notes are on the crystal's structure and ground state.", "The crystal's relaxation moved far from the starting structure.", "The magnetic order is undecided, since the lowest states are too close to rank with confidence.", "The gap depends on the order: in r²SCAN+rVV10 and on the same k-points, another state, with no net moment, has a gap that is 0.19 eV narrower."], "on_the_method": {"known_error": "We have no test on magnets or on bands as narrow as its electrons' and holes', whose masses depend strongly on the functional, and whose real carriers often hop as small polarons."}}, "run_times": {"this_property": ["r²SCAN+rVV10 single point with band energies, 6 runs (32 atoms, 48 k-points, spin-polarised): from 70 s (bands at 22 k-points) to 5.4 min (bands at 85 k-points) on 16 vCPUs (Intel Xeon), summing to 20 min.", "BoltzTraP2, band interpolation and Boltzmann transport (32 atoms, 18 bands, 75 irreducible k-points): 5 s on 4 vCPUs (AMD EPYC).", "Together these used 5.4 vCPU-hours."]}}